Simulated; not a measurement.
{"material": "In₀.₃₁₂₅Al₀.₆₈₇₅N/Al₀.₆₂₅Ga₀.₃₇₅N on GaN(0001)", "family": "junctions of wurtzite nitrides and oxides", "design": {"substrate": "GaN", "face": "0001", "first": "In0.3125Al0.6875N", "second": "Al0.625Ga0.375N"}, "junction": "In₀.₃₁₂₅Al₀.₆₈₇₅N/Al₀.₆₂₅Ga₀.₃₇₅N on GaN(0001)", "substrate": "GaN", "face": "0001", "method": "VASP 6.6.1, with our DFT code for larger cells. Each layer is strained to the substrate's lattice and relaxed in r²SCAN+rVV10. Its band edges are HSE06's, plus the shift that spin–orbit coupling gives the valence edge in r²SCAN. A superlattice of the two, relaxed in r²SCAN, lines them up. An alloy's conduction edge is the centre of its lowest unfolded valley. For the first layer, our DFT code then relaxed the small cell and several random ones of 256 atoms in r²SCAN+rVV10, under the same strain, and calculated their levels in HSE06. The random cells' mean edges take the place of the small cell's. They are lined up with that cell by the mean potential at their atoms. The two programs' energies are matched at the small cell's highest filled and lowest empty levels, and our DFT code's unfolded weights are scaled to match VASP's in the small cell. The superlattice, the spin–orbit shift and the structures that are shown are the small cell's.", "check_against_measurements": {"summary": "Against ten measured wurtzite junctions, all with GaN or ZnO as one side, changes in the barrier for holes were worse than predicting none. That comes from ScAlN on GaN, which missed a second-hand value (Jin et al., 2020, as quoted by Lonergan et al., 2026) by 0.79 eV. Our DFT code gives the same barrier within 0.01, and the cause is unchecked. Scandium was left out of these rules after that was seen. The other nine missed by 0.07 on average, where their measured barriers average only 0.11 and none is over 0.25, so they miss the bar too. Of four barriers for electrons, two came out at about half the measured value, and one at over twice it. Larger barriers are unchecked, and the gaps weren't scored.", "properties": {"barrier for electrons": {"bar": "missed, with only four measured junctions against the six needed, which were 0.18 eV off on barriers that average 0.33", "least_change_taken_as_resolved": "0.35 eV"}, "barrier for holes": {"bar": "missed, with an error in a change of 0.25 eV, or 0.09 without one junction with scandium, where predicting no change has 0.17 and the bar is half of that", "least_change_taken_as_resolved": "0.35 eV"}}, "failed": {"barrier for holes, counting one junction with scandium, which was then left out of the family": "an error in a change of 0.25 eV, against a bar of 0.09 and 0.17 for predicting no change"}}, "limits": "The atoms are at rest and the interfaces abrupt. Each layer is taken as coherent and uniform, whether or not it could be grown so. This method's gaps are mostly too small, by up to about 0.3 eV in cubic III–V compounds, 0.5 in cubic II–VI ones and 0.9 in ZnO, so it can close a narrow gap that is really open. On this polar face the layers' polarisation gives them fields. The barriers are the steps at the interfaces, without those. In the first layer, the small cell lines indium up in a chain, which tends to lift and split its top valence levels. That is why the edges are from larger cells. The splitting and the structures that are shown, the superlattice's too, have the chain, and aren't the random alloy's. The random cells' standard errors are only from the scatter between them, and their edges aren't known to have converged with their size. In the first layer, the highest level of some random cells is a tail state with little of Γ's weight, and their band itself lies lower. The alloy of the second layer has only its small cell. An alloy's small cell can split its top valence bands without any strain, which lifts its valence edge. The small cell also mixes the valleys, so the conduction edge can lie 0.3 eV or more above the cell's lowest level, and is then uncertain by about 0.1. The line-up is the mean over two cuts of the alloy's cell, of which the first is shown. The check against measurements was made without the larger cells, so it doesn't test that step.", "definition": "A barrier is the step in energy that a carrier meets in passing from the first layer into the second, as the mean of the superlattice's two interfaces. For electrons it is the second layer's conduction edge less the first's, and for holes the first layer's valence edge less the second's.", "barriers_eV": {"HSE06": {"electrons": 0.97, "holes": 0.139}, "HSE06 with spin–orbit coupling": {"electrons": 0.97, "holes": 0.136}}, "alignment_as_calculated": "of type I, with both carriers in the first layer, though its smaller barrier is near enough to zero for the method's error to change the type", "fields_along_0001_in_the_superlattices_layers_MV_per_cm": [-3.5, 4.3], "first_layer": {"material": "In0.3125Al0.6875N", "cell": "one special quasirandom structure of 32 atoms, and 12 random cells of 256 for its edges", "unstrained_a_by_Vegards_law_A": 3.24, "mean_strain_in_plane_percent": -1.79, "strain_along_growth_axis_percent": 1.56, "mean_tensile_stress_in_plane_GPa": -6.6, "mean_bond_lengths_A": {"Al–N": 1.904, "In–N": 2.098}, "band_gap_eV": {"HSE06": 3.202, "HSE06 with spin–orbit coupling": 3.204}, "standard_errors_of_the_random_cells_mean_eV": {"valence_edge": 0.03, "conduction_edge": 0.014, "gap": 0.041}, "small_cells_HSE06_valleys_above_its_own_conduction_edge_eV": {"Γ": [0.0], "U": [1.99, 1.97, 1.98], "K": [2.48], "M": [2.93, 2.83, 2.87]}, "small_cells_r2SCAN_splitting_of_top_two_valence_bands_by_strain_and_its_low_symmetry_eV": 0.048, "small_cells_own_highest_level_above_the_valence_edge_eV": 0.285, "structure_before_relaxing": {"cell_A": [[6.364, 0.0, 0.0], [-3.182, 5.511, 0.0], [0.0, 0.0, 10.517]], "symbols": ["In", "N", "Al", "N", "In", "N", "Al", "N", "In", "N", "Al", "N", "Al", "N", "Al", "N", "Al", "N", "In", "N", "Al", "N", "Al", "N", "In", "N", "Al", "N", "Al", "N", "Al", "N"], "positions_A": [[0.0, 1.837, 1.315], [0.0, 1.837, 3.287], [1.591, 0.919, 3.944], [1.591, 0.919, 0.657], [0.0, 1.837, 6.573], [0.0, 1.837, 8.545], [1.591, 0.919, 9.203], [1.591, 0.919, 5.916], [-1.591, 4.593, 1.315], [-1.591, 4.593, 3.287], [0.0, 3.674, 3.944], [0.0, 3.674, 0.657], [-1.591, 4.593, 6.573], [-1.591, 4.593, 8.545], [0.0, 3.674, 9.203], [0.0, 3.674, 5.916], [3.182, 1.837, 1.315], [3.182, 1.837, 3.287], [4.773, 0.919, 3.944], [4.773, 0.919, 0.657], [3.182, 1.837, 6.573], [3.182, 1.837, 8.545], [4.773, 0.919, 9.203], [4.773, 0.919, 5.916], [1.591, 4.593, 1.315], [1.591, 4.593, 3.287], [3.182, 3.674, 3.944], [3.182, 3.674, 0.657], [1.591, 4.593, 6.573], [1.591, 4.593, 8.545], [3.182, 3.674, 9.203], [3.182, 3.674, 5.916]]}, "structure_after_relaxing": {"cell_A": [[6.364, 0.0, 0.0], [-3.182, 5.511, 0.0], [0.0, 0.0, 10.566]], "symbols": ["In", "N", "Al", "N", "In", "N", "Al", "N", "In", "N", "Al", "N", "Al", "N", "Al", "N", "Al", "N", "In", "N", "Al", "N", "Al", "N", "In", "N", "Al", "N", "Al", "N", "Al", "N"], "positions_A": [[0.009, 1.85, 1.301], [0.125, 1.922, 3.47], [1.629, 0.939, 4.003], [1.72, 0.966, 0.509], [0.05, 1.833, 6.659], [-0.001, 1.821, 8.774], [1.614, 0.907, 9.206], [1.754, 0.856, 5.891], [-1.614, 4.586, 1.371], [-1.599, 4.587, 3.526], [0.012, 3.693, 4.078], [-0.025, 3.708, 0.419], [-1.575, 4.604, 6.581], [-1.602, 4.602, 8.51], [-0.013, 3.692, 9.158], [0.016, 3.816, 5.956], [3.161, 1.853, 1.224], [3.048, 1.931, 3.179], [4.719, 0.939, 4.03], [4.633, 0.986, 0.528], [3.177, 1.831, 6.654], [3.162, 1.834, 8.541], [4.733, 0.914, 9.197], [4.655, 0.846, 6.135], [1.605, 4.571, 1.31], [1.595, 4.445, 3.44], [3.168, 3.646, 4.045], [3.195, 3.531, 0.451], [1.594, 4.579, 6.652], [1.594, 4.582, 8.562], [3.185, 3.658, 9.139], [3.186, 3.655, 5.988]]}}, "second_layer": {"material": "Al0.625Ga0.375N", "cell": "one special quasirandom structure of 32 atoms", "unstrained_a_by_Vegards_law_A": 3.132, "mean_strain_in_plane_percent": 1.6, "strain_along_growth_axis_percent": -0.67, "mean_tensile_stress_in_plane_GPa": 7.4, "mean_bond_lengths_A": {"Al–N": 1.909, "Ga–N": 1.958}, "band_gap_eV": {"HSE06": 4.31, "HSE06 with spin–orbit coupling": 4.31}, "HSE06_valleys_above_conduction_edge_eV": {"Γ": [0.0], "U": [1.48, 1.5, 1.48], "K": [2.02], "M": [2.07, 2.17, 2.07]}, "r2SCAN_splitting_of_top_two_valence_bands_by_strain_and_the_cells_low_symmetry_eV": 0.2, "structure_before_relaxing": {"cell_A": [[6.364, 0.0, 0.0], [-3.182, 5.511, 0.0], [0.0, 0.0, 10.002]], "symbols": ["Al", "N", "Al", "N", "Al", "N", "Ga", "N", "Al", "N", "Ga", "N", "Ga", "N", "Al", "N", "Al", "N", "Al", "N", "Al", "N", "Ga", "N", "Al", "N", "Ga", "N", "Ga", "N", "Al", "N"], "positions_A": [[0.0, 1.837, 1.25], [0.0, 1.837, 3.126], [1.591, 0.919, 3.751], [1.591, 0.919, 0.625], [0.0, 1.837, 6.252], [0.0, 1.837, 8.127], [1.591, 0.919, 8.752], [1.591, 0.919, 5.626], [-1.591, 4.593, 1.25], [-1.591, 4.593, 3.126], [0.0, 3.674, 3.751], [0.0, 3.674, 0.625], [-1.591, 4.593, 6.252], [-1.591, 4.593, 8.127], [0.0, 3.674, 8.752], [0.0, 3.674, 5.626], [3.182, 1.837, 1.25], [3.182, 1.837, 3.126], [4.773, 0.919, 3.751], [4.773, 0.919, 0.625], [3.182, 1.837, 6.252], [3.182, 1.837, 8.127], [4.773, 0.919, 8.752], [4.773, 0.919, 5.626], [1.591, 4.593, 1.25], [1.591, 4.593, 3.126], [3.182, 3.674, 3.751], [3.182, 3.674, 0.625], [1.591, 4.593, 6.252], [1.591, 4.593, 8.127], [3.182, 3.674, 8.752], [3.182, 3.674, 5.626]]}, "structure_after_relaxing": {"cell_A": [[6.364, 0.0, 0.0], [-3.182, 5.511, 0.0], [0.0, 0.0, 10.031]], "symbols": ["Al", "N", "Al", "N", "Al", "N", "Ga", "N", "Al", "N", "Ga", "N", "Ga", "N", "Al", "N", "Al", "N", "Al", "N", "Al", "N", "Ga", "N", "Al", "N", "Ga", "N", "Ga", "N", "Al", "N"], "positions_A": [[0.0, 1.837, 1.245], [0.0, 1.796, 3.141], [1.591, 0.921, 3.728], [1.591, 0.924, 0.697], [-0.0, 1.832, 6.235], [-0.0, 1.876, 8.135], [1.591, 0.928, 8.77], [1.591, 0.957, 5.64], [-1.591, 4.59, 1.218], [-1.591, 4.634, 3.114], [-0.0, 3.675, 3.722], [0.0, 3.665, 0.653], [-1.591, 4.598, 6.261], [-1.591, 4.555, 8.224], [0.0, 3.667, 8.777], [0.0, 3.638, 5.671], [3.182, 1.837, 1.245], [3.182, 1.796, 3.141], [4.773, 0.921, 3.727], [4.773, 0.924, 0.697], [3.182, 1.832, 6.235], [3.182, 1.876, 8.135], [4.773, 0.928, 8.77], [4.773, 0.957, 5.64], [1.591, 4.59, 1.218], [1.591, 4.634, 3.114], [3.182, 3.675, 3.722], [3.182, 3.665, 0.653], [1.591, 4.598, 6.261], [1.591, 4.555, 8.224], [3.182, 3.667, 8.777], [3.182, 3.638, 5.671]]}}, "superlattice_before_relaxing": {"cell_A": [[6.364, 0.0, 0.0], [-3.182, 5.511, 0.0], [0.0, 0.0, 30.895]], "symbols": ["In", "N", "Al", "N", "In", "N", "Al", "N", "In", "N", "Al", "N", "Al", "N", "Al", "N", "Al", "N", "In", "N", "Al", "N", "Al", "N", "In", "N", "Al", "N", "Al", "N", "Al", "N", "In", "N", "Al", "N", "In", "N", "Al", "N", "Al", "N", "In", "N", "In", "N", "Al", "N", "Al", "N", "Al", "N", "Al", "N", "Ga", "N", "Al", "N", "Ga", "N", "Ga", "N", "Al", "N", "Al", "N", "Al", "N", "Al", "N", "Ga", "N", "Al", "N", "Ga", "N", "Ga", "N", "Al", "N", "Al", "N", "Al", "N", "Al", "N", "Ga", "N", "Al", "N", "Al", "N", "Al", "N", "Ga", "N"], "positions_A": [[0.009, 1.85, 1.301], [0.125, 1.922, 3.47], [1.629, 0.939, 4.003], [1.72, 0.966, 0.509], [0.05, 1.833, 6.659], [-0.001, 1.821, 8.774], [1.614, 0.907, 9.206], [1.754, 0.856, 5.891], [-1.614, 4.586, 1.371], [-1.599, 4.587, 3.526], [0.012, 3.693, 4.078], [-0.025, 3.708, 0.419], [-1.575, 4.604, 6.581], [-1.602, 4.602, 8.51], [-0.013, 3.692, 9.158], [0.016, 3.816, 5.956], [3.161, 1.853, 1.224], [3.048, 1.931, 3.179], [4.719, 0.939, 4.03], [4.633, 0.986, 0.528], [3.177, 1.831, 6.654], [3.162, 1.834, 8.541], [4.733, 0.914, 9.197], [4.655, 0.846, 6.135], [1.605, 4.571, 1.31], [1.595, 4.445, 3.44], [3.168, 3.646, 4.045], [3.195, 3.531, 0.451], [1.594, 4.579, 6.652], [1.594, 4.582, 8.562], [3.185, 3.658, 9.139], [3.186, 3.655, 5.988], [0.009, 1.85, 11.867], [0.125, 1.922, 14.036], [1.629, 0.939, 14.569], [1.72, 0.966, 11.075], [-1.614, 4.586, 11.937], [-1.599, 4.587, 14.092], [0.012, 3.693, 14.644], [-0.025, 3.708, 10.985], [3.161, 1.853, 11.79], [3.048, 1.931, 13.745], [4.719, 0.939, 14.596], [4.633, 0.986, 11.094], [1.605, 4.571, 11.876], [1.595, 4.445, 14.006], [3.168, 3.646, 14.611], [3.195, 3.531, 11.017], [0.0, 1.837, 17.094], [0.0, 1.796, 18.99], [1.591, 0.921, 19.576], [1.591, 0.924, 16.545], [0.0, 1.832, 22.084], [-0.0, 1.876, 23.984], [1.591, 0.928, 24.619], [1.591, 0.957, 21.489], [-1.591, 4.59, 17.067], [-1.591, 4.634, 18.962], [-0.0, 3.675, 19.571], [0.0, 3.665, 16.502], [-1.591, 4.598, 22.11], [-1.591, 4.555, 24.073], [0.0, 3.667, 24.626], [0.0, 3.638, 21.52], [3.182, 1.837, 17.094], [3.182, 1.796, 18.99], [4.773, 0.921, 19.576], [4.773, 0.924, 16.545], [3.182, 1.832, 22.084], [3.182, 1.876, 23.984], [4.773, 0.928, 24.619], [4.773, 0.957, 21.489], [1.591, 4.59, 17.067], [1.591, 4.634, 18.962], [3.182, 3.675, 19.571], [3.182, 3.665, 16.502], [1.591, 4.598, 22.11], [1.591, 4.555, 24.073], [3.182, 3.667, 24.626], [3.182, 3.638, 21.52], [0.0, 1.837, 27.124], [0.0, 1.796, 29.02], [1.591, 0.921, 29.607], [1.591, 0.924, 26.576], [-1.591, 4.59, 27.097], [-1.591, 4.634, 28.993], [-0.0, 3.675, 29.602], [0.0, 3.665, 26.533], [3.182, 1.837, 27.124], [3.182, 1.796, 29.02], [4.773, 0.921, 29.607], [4.773, 0.924, 26.576], [1.591, 4.59, 27.097], [1.591, 4.634, 28.993], [3.182, 3.675, 29.602], [3.182, 3.665, 26.533]]}, "superlattice_after_relaxing": {"cell_A": [[6.364, 0.0, 0.0], [-3.182, 5.511, 0.0], [0.0, 0.0, 30.895]], "symbols": ["In", "N", "Al", "N", "In", "N", "Al", "N", "In", "N", "Al", "N", "Al", "N", "Al", "N", "Al", "N", "In", "N", "Al", "N", "Al", "N", "In", "N", "Al", "N", "Al", "N", "Al", "N", "In", "N", "Al", "N", "In", "N", "Al", "N", "Al", "N", "In", "N", "In", "N", "Al", "N", "Al", "N", "Al", "N", "Al", "N", "Ga", "N", "Al", "N", "Ga", "N", "Ga", "N", "Al", "N", "Al", "N", "Al", "N", "Al", "N", "Ga", "N", "Al", "N", "Ga", "N", "Ga", "N", "Al", "N", "Al", "N", "Al", "N", "Al", "N", "Ga", "N", "Al", "N", "Al", "N", "Al", "N", "Ga", "N"], "positions_A": [[0.016, 1.83, 1.384], [0.124, 1.91, 3.545], [1.629, 0.926, 4.052], [1.714, 0.978, 0.54], [0.049, 1.828, 6.675], [-0.005, 1.818, 8.793], [1.613, 0.904, 9.206], [1.755, 0.849, 5.936], [-1.6, 4.6, 1.414], [-1.599, 4.58, 3.576], [0.008, 3.688, 4.121], [-0.017, 3.675, 0.514], [-1.579, 4.597, 6.604], [-1.607, 4.599, 8.528], [-0.017, 3.692, 9.156], [0.013, 3.813, 5.997], [3.161, 1.839, 1.277], [3.042, 1.914, 3.232], [4.712, 0.929, 4.073], [4.646, 0.995, 0.578], [3.176, 1.829, 6.679], [3.158, 1.835, 8.562], [4.727, 0.91, 9.196], [4.653, 0.841, 6.177], [1.598, 4.583, 1.366], [1.591, 4.437, 3.497], [3.166, 3.637, 4.078], [3.194, 3.53, 0.586], [1.594, 4.573, 6.673], [1.593, 4.578, 8.581], [3.182, 3.657, 9.149], [3.185, 3.648, 6.02], [0.004, 1.85, 11.816], [0.121, 1.929, 13.97], [1.604, 0.961, 14.55], [1.723, 0.963, 11.071], [-1.614, 4.592, 11.935], [-1.595, 4.601, 14.097], [0.008, 3.673, 14.618], [-0.031, 3.718, 10.981], [3.156, 1.853, 11.782], [3.038, 1.934, 13.736], [4.729, 0.96, 14.552], [4.622, 0.983, 11.092], [1.598, 4.572, 11.868], [1.583, 4.456, 14.005], [3.164, 3.652, 14.57], [3.193, 3.534, 11.03], [0.024, 1.842, 17.103], [0.019, 1.8, 18.985], [1.594, 0.921, 19.587], [1.612, 0.941, 16.461], [0.001, 1.835, 22.068], [0.001, 1.88, 23.954], [1.591, 0.931, 24.591], [1.594, 0.955, 21.48], [-1.588, 4.604, 17.039], [-1.59, 4.644, 18.934], [-0.0, 3.679, 19.566], [0.008, 3.672, 16.508], [-1.586, 4.598, 22.106], [-1.588, 4.555, 24.051], [0.003, 3.666, 24.608], [-0.0, 3.641, 21.5], [3.174, 1.842, 17.129], [3.174, 1.802, 19.002], [4.78, 0.923, 19.559], [4.774, 0.928, 16.668], [3.187, 1.833, 22.067], [3.185, 1.877, 23.954], [4.776, 0.929, 24.591], [4.777, 0.959, 21.463], [1.598, 4.581, 17.096], [1.599, 4.626, 18.97], [3.191, 3.681, 19.578], [3.183, 3.653, 16.478], [1.592, 4.601, 22.095], [1.591, 4.555, 24.043], [3.182, 3.667, 24.597], [3.188, 3.642, 21.51], [-0.001, 1.831, 27.095], [-0.004, 1.784, 28.981], [1.605, 0.923, 29.556], [1.589, 0.926, 26.532], [-1.597, 4.593, 27.057], [-1.603, 4.637, 28.937], [-0.007, 3.676, 29.52], [0.002, 3.665, 26.503], [3.183, 1.838, 27.074], [3.182, 1.796, 28.945], [4.754, 0.93, 29.574], [4.775, 0.923, 26.532], [1.596, 4.594, 27.068], [1.6, 4.64, 28.954], [3.186, 3.658, 29.556], [3.18, 3.667, 26.487]]}, "run_times": ["r²SCAN+rVV10 relaxation of the 32-atom cell in our DFT code (32 atoms): 37 s on 16 vCPUs (Intel Xeon).", "HSE06 levels of the 32-atom cell in our DFT code (32 atoms): 17 s on 16 vCPUs (AMD EPYC).", "r²SCAN+rVV10 relaxation of a random cell of 256 atoms in our DFT code, 12 runs (256 atoms): 102 to 631 s each on 32 vCPUs (AMD EPYC, Intel Xeon).", "HSE06 levels of a random cell of 256 atoms in our DFT code, 6 runs (256 atoms): 110 to 306 s each on 32 vCPUs (AMD EPYC, Intel Xeon).", "HSE06 levels of a random cell of 256 atoms in our DFT code, 6 runs (256 atoms): 15 to 17 s each on one H100."]}